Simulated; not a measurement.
{"formula": "Zn2TeSe", "space_group": "Cm", "property": "spontaneous polarisation and its reversal", "method": {"name": "r²SCAN+rVV10, with a search for a non-polar structure from which the Berry phase could be followed, at 0 K", "program": "The DFT code, with our own scripts for that search", "known_error": "The error of these figures isn't known, since our tests against measurement counted no such run."}, "notes": ["Of six far references that were found, DFT was given only the two that a learned potential, PET-OMat, chose after relaxing each itself. No value here is the potential's.", "The search can miss a real ferroelectric, as in our tests it did NaNO₂, which reverses by turning its groups.", "The values leave out spin–orbit coupling.", "The remaining notes are on the crystal's structure and ground state.", "The gap in r²SCAN+rVV10 is typically 20 to 30% too narrow, by our tests.", "With spin–orbit coupling a gap in r²SCAN+rVV10 is usually too narrow, so it needn't be nearer the real one than the gap without."], "caution": "Some of these results are doubtful; see the notes after them.", "structure": {"cell": {"a": 13.736, "b": 4.154, "c": 7.17, "beta": 100.22}, "sites": [["Zn", "2a", 0, 0, 0], ["Zn", "2a", 0.2363, 0, 0.7482], ["Zn", "2a", 0.4827, 0, 0.4668], ["Zn", "2a", 0.7463, 0, 0.2215], ["Te", "2a", 0.4301, 0, 0.8009], ["Te", "2a", 0.6761, 0, 0.54], ["Se", "2a", 0.1819, 0, 0.0543], ["Se", "2a", 0.9276, 0, 0.2906]], "relaxed_in": "r²SCAN+rVV10", "starting_structure": "a calculated one from the Alexandria database"}, "values": {"spontaneous_polarisation_μC_per_cm2": null, "switching_barrier_upper_bound_meV_per_atom": null, "polar_well_depth_upper_bound_meV_per_atom": null, "ideal_switching_field_upper_bound_MV_per_cm": null}, "ground_state": {"method": "r²SCAN+rVV10", "program": "dft", "energy_above_hull_meV_per_atom": 18, "magnetic_order": "none"}, "notes_on_the_results": {"notes": ["This run failed a check, so its figures are only in these notes, as calculated, and aren't given as values. The non-polar structure that was found is so distant that, without a firm path to it, it says little of the polar well.", "No polarisation or barrier is given. The reference is a non-polar structure halfway to the reversed crystal, but it has no gap, or one under 0.15 eV, in r²SCAN+rVV10 (whose gaps are usually too narrow). Each atom is taken straight to a nearby place of its kind in the reversed copy, so routes on which a group turns far, and most on which layers slide, aren't tried.", "Relaxed with its symmetry held, the reference has space group R-3m, and came out 297 meV per atom above the crystal.", "With its own axes and origin, it has a = 3.859 Å and c = 19.342 Å, with Zn at 6c (0, 0, 0.2433), Te at 3a (0, 0, 0) and Se at 3b (0, 0, 0.5).", "Another reference, in space group P4/mmm, lies 318 meV per atom above the crystal. It gives no polarisation, since it has no gap, or one under 0.15 eV, in r²SCAN+rVV10 (whose gaps are usually too narrow).", "The search found only far references, which take a large shear, or a shift of over 1.2 Å for some atom or 0.56 Å as a root mean square. A real crystal may well not switch by so long a route."]}, "run_times": {"this_property": ["The learned potential PET-OMat, screening of polarisation-switching paths (8 atoms, 6 paths): 17 s on 4 vCPUs (Intel Xeon).", "r²SCAN+rVV10 relaxation, 6 runs (8 atoms): from 15 s (60 k-points, 14 steps) to 40 s (588 k-points, 5 steps) on 16 vCPUs (AMD EPYC), summing to 2.3 min.", "Together these used 38 vCPU-minutes."]}}